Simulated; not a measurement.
{"formula": "KCo(SeO4)2", "space_group": "C2/m", "property": "refractive index and optical absorption", "method": {"name": "r²SCAN+U by independent particles, moved to HSE06's gap, without excitons, local fields, phonons or spin–orbit coupling", "program": "dft", "known_error": "We have no test on magnets, and in our tests on 54 other crystals with direct gaps over 1.2 eV, it missed the refractive index measured below the gap by 3% on average."}, "notes": ["In a magnet one shift for all transitions is crude, and those within an ion's own shell, which colour many such crystals, are missing.", "The onsets share the error of HSE06's gap. In our tests on 44 magnetic insulators of 3d metals, HSE06 missed the measured gap, mostly an edge of absorption, by 0.7 eV on average, and was usually too wide.", "The remaining notes are on the crystal's structure and ground state.", "In our tests on oxides, the gap in r²SCAN with a U missed measured ones by 0.5 eV on average, and was about as often too wide as too narrow.", "r²SCAN+U can choose the wrong magnetic order, or give one to a crystal that really has none."], "values": {"refractive_index_at_long_wavelengths": 1.83, "electronic_permittivity": 3.36, "refractive_index_at_589_nm": 1.92, "refractive_index_at_589_nm_by_polarisation": {"at 47° from a": 1.91, "at 41° from c": 1.91, "at 8° from b": 1.94}, "birefringence_at_long_wavelengths": 0.027, "birefringence_at_589_nm": 0.035, "abbe_number": 9.4, "onset_of_direct_absorption_at_1_per_μm_eV": 3.0, "onset_above_band_gap_eV": 0.09, "onset_of_direct_absorption_at_10_per_μm_eV": 3.16, "direct_absorption_at_589_nm_per_μm": 0, "efficiency_of_an_ideal_solar_cell_0.5_μm_thick_by_direct_absorption_percent": 4.5}, "structure": {"cell": {"a": 8.283, "b": 5.429, "c": 7.874, "beta": 95.78}, "sites": [["K", "2a", 0, 0, 0], ["Co", "2c", 0, 0, 0.5], ["Se", "4i", 0.3752, 0, 0.6971], ["O", "4i", 0.2382, 0, 0.5296], ["O", "4i", 0.3095, 0, 0.8831], ["O", "8j", 0.0064, 0.254, 0.3177]], "relaxed_in": "r²SCAN+U (U = 2.3 eV on Co)", "starting_structure": "a calculated one from the Open Quantum Materials Database"}, "ground_state": {"method": "r²SCAN+U", "program": "dft", "energy_above_hull_meV_per_atom": 11, "magnetic_order": "antiferromagnetic", "kind_of_order_is_decided_in_this_method": false}, "notes_on_the_results": {"notes": ["Every transition is moved up by 1.31 eV, which makes the least direct gap 2.97 eV, as in HSE06. The band gap in HSE06 is 2.91 eV, and without phonons nothing is absorbed between the two.", "The transition across r²SCAN+U's least direct gap is forbidden or nearly so: its Kane energy 2|p|²/m is under 0.01 eV. No transition at that point up to 3.0 eV higher has a mean Kane energy of 1 eV.", "Some polarisation reaches 1 per μm at 2.98 eV, and at 3.13 eV all of them do, a spread of 0.15 eV. The first polarisation lies at 36° from b and the last at 3° from c, 82° apart.", "Up to 10 eV, the mean ε₂, smoothed by 0.1 eV, has 5 peaks, of which the lowest in energy and the most prominent are 3.2 at 3.5 eV, 1.3 at 5.2 eV, 1.2 at 6.3 eV and 2.2 at 7.7 eV.", "Sunlight (AM1.5G) offers 2.4 mA/cm² above the band gap of 2.91 eV, of which a film 500 nm thick on a mirror, with no reflection at its front, absorbs 1.9 by direct transitions. With only the radiative loss of a perfect absorber with that gap, a film's efficiency would be 4.5%.", "The remaining notes are on the crystal's structure and ground state.", "The crystal's relaxation began in space group P-1 with 12 atoms in the primitive cell, and ended within 0.03 Å of the higher symmetry of space group C2/m."]}, "run_times": {"this_property": ["HSE06 single point with band energies (24 atoms, 30 k-points, bands at 8 k-points, spin-polarised): 95 s on 16 vCPUs (Intel Xeon).", "r²SCAN+U single point with independent-particle optics (24 atoms, 112 k-points, 56-point k-mesh for the optics, 191 bands, k·p interpolation between the k-points, spin-polarised): 2.1 min on 16 vCPUs (Intel Xeon).", "r²SCAN+U single point with independent-particle optics (24 atoms, 112 k-points, 1 k-point for the optics, 45 empty bands, spin-polarised): 71 s on 16 vCPUs (Intel Xeon).", "Together these used 78 vCPU-minutes."]}}